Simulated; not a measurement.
{"formula": "Zn2NCl", "space_group": "Pna2_1", "property": "electric field gradients and quadrupole couplings", "method": {"name": "r²SCAN", "program": "dft", "known_error": "In our tests on 74 crystals, 83 quadrupole couplings of various elements lay typically 10% from the measured ones, and within 25% four times in five, though small ones can be far off."}, "notes": ["The gradients are for atoms at rest. Vzz is the tensor's principal value of largest size. A coupling is the size of eQVzz/h, for the isotope's tabulated quadrupole moment Q (Stone, IAEA, INDC(NDS)-0833, 2021). A site's number counts its element's sites in the structure's order.", "The remaining notes are on the crystal's structure and ground state.", "The gap in r²SCAN is typically 20 to 30% too narrow, by our tests."], "caution": "Some of these results are doubtful; see the notes after them.", "values": {"sites": {"Zn1": {"Vzz_1e21_V_per_m2": -22.6, "asymmetry": 0.12, "isotope": "67Zn", "quadrupole_coupling_size_MHz": 66.8, "highest_NQR_line_MHz": 20.0}, "Zn2": {"Vzz_1e21_V_per_m2": -16.1, "asymmetry": 0.67, "isotope": "67Zn", "quadrupole_coupling_size_MHz": 47.5, "highest_NQR_line_MHz": 13.3}, "N": {"Vzz_1e21_V_per_m2": -0.63, "asymmetry": 0.56, "isotope": "14N", "quadrupole_coupling_size_MHz": 0.312, "highest_NQR_line_MHz": 0.277}, "Cl": {"Vzz_1e21_V_per_m2": -4.53, "asymmetry": 0.97, "isotope": "35Cl", "quadrupole_coupling_size_MHz": 8.95, "highest_NQR_line_MHz": 5.13}}}, "structure": {"cell": {"a": 6.117, "b": 7.412, "c": 5.95}, "sites": [["Zn", "4a", 0.0169, 0.0263, 0], ["Zn", "4a", 0.1096, 0.6671, 0.1895], ["N", "4a", 0.082, 0.1288, 0.7237], ["Cl", "4a", 0.0856, 0.615, 0.733]], "relaxed_in": "r²SCAN", "starting_structure": "a calculated one from the Materials Project"}, "ground_state": {"method": "r²SCAN", "program": "dft", "energy_above_hull_meV_per_atom": 0, "magnetic_order": "none"}, "notes_on_the_results": {"notes": ["By Löwdin's projections, Cl's p orbital along the axis of Vzz holds 1.94 electrons, and the two across it 1.89 each on average. These counts move charge from anions to cations, so they compare only between sites with like neighbours, and to about 0.03 electron. In our tests an imbalance of under 0.2 electron followed the gradient poorly.", "Where the asymmetry is near 1, Vzz's sign and axis say little."]}, "run_times": {"this_property": ["r²SCAN single point with electric field gradients (16 atoms, 150 k-points): 28 s on 4 vCPUs (AMD EPYC).", "r²SCAN single point (16 atoms, 150 k-points): 27 s on 4 vCPUs (AMD EPYC).", "Together these used 3.7 vCPU-minutes."]}}